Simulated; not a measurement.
{"formula": "Ta2PdSe2S4", "space_group": "C2/m", "property": "Seebeck coefficient against doping and temperature", "of": {"carriers": "holes"}, "method": {"name": "Boltzmann equation at a constant relaxation time, on r²SCAN's bands with spin–orbit coupling and without rVV10", "program": "The DFT code and BoltzTraP2 26.3.1", "known_error": "In our tests on six undoped semimetals at 300 K, it had the wrong sign in four, and missed the measured coefficients by 9 to 177 μV/K. In later tests with the DFT code on ScAs and WSi₂, whose bands overlap by over 1 eV, it had the right signs, and missed their small coefficients by up to 7 μV/K. Our only test on a doped crystal whose bands overlap by over 0.1 eV in r²SCAN was Cu₃SbSe₄, which is really a semiconductor, and there it missed measured coefficients by up to 340 μV/K. Our checks add no k-points between the lines that a note describes, so a value can occasionally be off by several times what they show, above all where many bands cross near an edge, as in a supercell."}, "notes": ["Each mass is that of one parabolic band with as many holes and the same conductivity or Seebeck coefficient. Those are of the holes alone, and count the undoped crystal's own among them. The Seebeck mass is null where no such band was found.", "While one sign of carrier conducts, the coefficient depends on how the relaxation time changes with energy, and not on its length. The second set of values has scattering in proportion to the density of states, which in doped crystals missed measurements by more, nearly always falling short, and sometimes had the wrong sign. Among undoped semimetals it had the measured sign in CoSi, NbP, NbAs, TaAs and ScAs, but on r²SCAN's bands not in Fe₂VAl.", "Doping only moves the Fermi level in the static crystal's bands, which is crude at 10²¹ per cm³. Phonon drag and polarons are left out, and whether the crystal can be so doped or so heated isn't calculated."], "caution": "Some of these results are doubtful; see the notes after them.", "structure": {"cell": {"a": 12.204, "b": 3.308, "c": 10.013, "beta": 114.87}, "sites": [["Pd", "2a", 0, 0, 0], ["Ta", "4i", 0.3171, 0, 0.705], ["Se", "4i", 0.0041, 0, 0.2476], ["S", "4i", 0.2097, 0, 0.1269], ["S", "4i", 0.3336, 0, 0.4544]], "relaxed_in": "r²SCAN+rVV10", "starting_structure": "a calculated one, made by putting other elements into a structure from the Materials Project or the Crystallography Open Database and relaxing it with the learned potential PET-OMat"}, "values": {"net_doping_per_cm3": [1e+18, 1e+19, 1e+20, 1e+21], "seebeck_coefficient_microvolt_per_K": {"300 K": [-20, -20, -20, 3], "600 K": [-22, -21, -21, 2], "900 K": [-21, -21, -20, -2]}, "seebeck_coefficient_with_scattering_by_density_of_states_microvolt_per_K": {"300 K": [10, 12, 24, 7], "600 K": [37, 38, 43, 13], "900 K": [42, 42, 44, 12]}, "seebeck_coefficient_by_axis_microvolt_per_K": {"best conducting": {"300 K": [-19, -19, -19, 5], "600 K": [-20, -20, -19, 4], "900 K": [-18, -18, -17, 0]}, "second": {"300 K": [-20, -20, -22, -12], "600 K": [-32, -32, -32, -22], "900 K": [-40, -40, -41, -19]}, "third": {"300 K": [-45, -45, -48, -11], "600 K": [-75, -75, -77, -24], "900 K": [-93, -94, -95, -21]}}, "conductivity_over_relaxation_time_1e18_per_ohm_m_s": {"300 K": [70, 70, 68, 64], "600 K": [70, 70, 69, 64], "900 K": [71, 71, 70, 64]}, "conductivity_over_relaxation_time_by_axis_1e18_per_ohm_m_s": {"best conducting": {"300 K": [190, 190, 180, 180], "600 K": [190, 190, 180, 180], "900 K": [190, 190, 190, 180]}, "second": {"300 K": [22, 22, 22, 14], "600 K": [22, 22, 21, 14], "900 K": [21, 21, 21, 15]}, "third": {"300 K": [2.2, 2.1, 2.0, 0.78], "600 K": [2.2, 2.2, 2.0, 0.88], "900 K": [2.2, 2.2, 2.1, 1.1]}}, "undoped_seebeck_coefficient_microvolt_per_K": {"300 K": -20, "600 K": -22, "900 K": -21}, "undoped_seebeck_coefficient_with_scattering_by_density_of_states_microvolt_per_K": {"300 K": 10, "600 K": 37, "900 K": 42}, "undoped_seebeck_coefficient_by_axis_microvolt_per_K": {"best conducting": {"300 K": -19, "600 K": -20, "900 K": -18}, "second": {"300 K": -20, "600 K": -32, "900 K": -40}, "third": {"300 K": -45, "600 K": -75, "900 K": -93}}, "undoped_conductivity_over_relaxation_time_1e18_per_ohm_m_s": {"300 K": 70, "600 K": 70, "900 K": 71}, "undoped_conductivity_over_relaxation_time_by_axis_1e18_per_ohm_m_s": {"best conducting": {"300 K": 190, "600 K": 190, "900 K": 190}, "second": {"300 K": 22, "600 K": 22, "900 K": 21}, "third": {"300 K": 2.2, "600 K": 2.2, "900 K": 2.2}}, "undoped_carriers_of_each_sign_per_cm3": {"300 K": 4.4e+20, "600 K": 4.7e+20, "900 K": 5.2e+20}, "fermi_level_below_the_valence_band_top_eV": {"300 K": [0.35, 0.35, 0.36, 0.56], "600 K": [0.35, 0.35, 0.37, 0.56], "900 K": [0.36, 0.37, 0.38, 0.57]}, "conductivity_mass_in_electron_masses": {"300 K": [0.29, 0.29, 0.3, 0.44], "600 K": [0.31, 0.31, 0.32, 0.46], "900 K": [0.34, 0.34, 0.35, 0.49]}, "seebeck_mass_in_electron_masses": {"300 K": [0.46, 0.46, 0.46, null], "600 K": [0.44, 0.43, 0.43, 0.16], "900 K": [0.4, 0.4, 0.39, 0.19]}, "highest_power_factor_over_relaxation_time_1e10_W_per_m_K2_s": {"300 K": 0.25, "600 K": null}, "doping_at_that_power_factor_per_cm3": {"300 K": 8e+20, "600 K": null}, "seebeck_coefficient_at_that_power_factor_microvolt_per_K": {"300 K": 6, "600 K": null}, "overlap_of_these_bands_eV": 0.43}, "ground_state": {"method": "r²SCAN+rVV10", "program": "dft", "energy_above_hull_meV_per_atom": 0, "magnetic_order": "none"}, "notes_on_the_results": {"notes": ["The undoped crystal's own electrons and holes change the coefficient by 10 μV/K or more up to 10²⁰ per cm³ at 300 K, up to 10²⁰ at 600 K and up to 10²¹ at 900 K, and the second set's often at heavier doping and lower temperature too. Those values, of which some even have their sign reversed, hang on the overlap, and on giving electrons and holes the same relaxation time. r²SCAN can close a real gap. HSE06 gives these bands no gap.", "The bands have an overlap of 0.43 eV, against an overlap of 0.48 eV without spin–orbit coupling. A narrow gap or an overlap can change much with the method, and these results with it.", "Within 0.3 eV of their top, the valence bands have maxima at the zone-boundary point k = (0, 0, 0.5) (one valley). Here k is in the reciprocal axes of the conventional cell. Valleys with a barrier of under 15 meV between them count as one. Where two bands cross, the interpolation can make the crossing look like a valley.", "The sums count the calculated bands' states within 1.2 eV of the band edges, with BoltzTraP2's limit on the Fermi function's argument (fd._FD_XMAX) set to 60. For the second set, our script finds the mean squared velocity at each energy in bins of 0.005 meV, on up to eight randomly shifted k-meshes.", "BoltzTraP2 interpolated the bands from 1,272 k-points that symmetry leaves distinct, and misses further points near the edges by about 5 meV. The crystal's lattice planes lie up to 9.1 Å apart, so each k-point near a band edge was put on a line of 12 across the zone, at right angles to those planes. As a check, the sums were repeated with lines of half as many, and with a Fourier series that is smoother from one line to the next, and on a coarser mesh of the interpolated bands, each time with other random shifts. That changes the given tables of Seebeck coefficients and conductivities by 3% or less, with a coefficient's size taken as at least 86 μV/K and at most 500. Any that it changes by over 5%, or doesn't give, is null, as is an axis's coefficient wherever its conductivity is. So is any mass or power factor that rests on one, or itself changes by over 10%, or whose best doping isn't settled.", "If the real crystal has a gap, even HSE06 may leave it too narrow or closed, since the structure was relaxed without one, which can move the bonds that set it.", "The undoped values hang on the overlap, and the coefficient above all on the assumption that electrons and holes have the same relaxation time. At 300, 600 and 900 K the two sets disagree even in its sign, so the bands alone don't settle it.", "The values without an axis are for grains of all orientations side by side. In so low a symmetry the axes are the conductivity's principal ones, which are found anew at each doping and temperature. It can conduct under 5% as well along the third as it does at best, so the coefficient there is of little use, and a few carriers of the other sign can set it.", "The highest power factor is sought among the dopings of 10¹⁷ to 10²¹ per cm³ that give the coefficient the carriers' own sign, and leave the Fermi level within 0.5 eV of the overlap. At 900 K there is no such doping. At 300 K its coefficient is under 100 μV/K in size, so the carriers' own conduction of heat would leave a poor thermoelectric."]}, "run_times": {"this_property": ["r²SCAN single point (9 atoms, 54 k-points): 9 s on 4 vCPUs (Intel Xeon).", "r²SCAN single point (9 atoms, 480 k-points): 12 s on 16 vCPUs (Intel Xeon).", "r²SCAN single point with band energies, 2 runs (9 atoms, 288 k-points): 10 s (bands at 346 k-points) and 25 s (bands at 1,215 k-points) on 16 vCPUs.", "r²SCAN single point with band energies, 2 runs (9 atoms, 288 k-points): 25 s (bands at 25 k-points) and 26 s (bands at 10 k-points) on 4 vCPUs (Intel Xeon).", "r²SCAN+SOC single point with band energies, 4 runs (9 atoms, 300 k-points): from 21 s (bands at 14 k-points) to 58 s (bands at 250 k-points) on 16 vCPUs (Intel Xeon), summing to 2.7 min.", "r²SCAN+SOC single point with band energies, 3 runs (9 atoms, 300 k-points): from 85 s to 1.9 min (both of those: bands at 241 k-points) on 16 vCPUs (Intel Xeon), summing to 4.9 min.", "BoltzTraP2, band interpolation and Boltzmann transport (9 atoms, 6 bands, 1,272 irreducible k-points): 83 s on 16 vCPUs (Intel Xeon).", "BoltzTraP2, band interpolation and Boltzmann transport, 3 runs (9 atoms, 6 bands): from 43 s to 91 s (both of those: 1,272 irreducible k-points) on 4 vCPUs (Intel Xeon), summing to 3.5 min.", "BoltzTraP2, band interpolation and search for valleys (9 atoms, 6 bands, 556 irreducible k-points): 24 s on 4 vCPUs (Intel Xeon).", "Together these used 2.9 vCPU-hours."]}}